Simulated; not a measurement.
{"formula": "TiMo2Al", "space_group": "F-43m", "property": "orbital make-up of the electronic states", "method": {"name": "r²SCAN, with Löwdin's projections of the states", "program": "our DFT code", "known_error": "In our tests on 61 crystals, our DFT code and VASP agreed within 0.05 eV on a centre and 1 point on a share nine times in ten, but another choice of orbitals often changes a share by 10 to 60% of itself, and typically moves a centre by 0.1 eV, or by 0.3 for an early metal's d and 0.7 for a metal's p."}, "notes": ["Our DFT code projects the states on free atoms' orbitals, made orthogonal by Löwdin's method, and our own script averages over energy, so counts and shares are approximate.", "A shell's centre is the mean energy of the middle 80% of its filled states, over all its element's atoms, and its marks are the means around their 10% and 90% points. Its count includes its share of the bonds, so a formally empty shell has one too.", "Energies are from the Fermi level, and states are counted down to −17 eV. A shell may have gaps between its marks, so its centre is a mean and needn't be a level. Weight in a distant band can pull a mark far out, and the centre too.", "Densities of states are of both spins, and are converged to about 5%, except beside narrow peaks and in dips. Those at the Fermi level are averaged over about 0.1 eV, so beside a steep edge they take in its tail.", "The rest of the states lies in shells that aren't named, such as most elements' outer s, or in no orbital, as between the atoms. Most metals' empty p shells aren't projected on, so their neighbours' counts and shares take in part of that weight."], "structure": {"cell": {"a": 6.283}, "sites": [["Ti", "4a", 0, 0, 0], ["Mo", "4b", 0.5, 0.5, 0.5], ["Mo", "4c", 0.25, 0.25, 0.25], ["Al", "4d", 0.75, 0.75, 0.75]], "relaxed_in": "r²SCAN", "starting_structure": "a calculated one from the Open Quantum Materials Database"}, "values": {"filled_shells": {"Ti 3d": {"electrons_per_atom": 2.8, "centre_eV": -2.13, "lower_mark_eV": -4.4, "upper_mark_eV": -0.4}, "Mo 4d": {"electrons_per_atom": 5.4, "centre_eV": -2.51, "lower_mark_eV": -4.5, "upper_mark_eV": -1.0}, "Al 3p": {"electrons_per_atom": 2.4, "centre_eV": -3.08, "lower_mark_eV": -4.9, "upper_mark_eV": -1.1}}, "states_at_the_fermi_level_per_eV_per_atom": 0.96, "mean_states_per_eV_per_atom_in_ranges_from_the_fermi_level": {"−1.5 to 0 eV": 0.67, "−0.3 to 0 eV": 0.68, "0 to 0.3 eV": 1.34, "0 to 1.5 eV": 0.95}, "shares_at_the_fermi_level_percent": {"Ti 3d": 48, "Mo 4d": 40, "Al 3p": 4, "the rest": 7}, "states_at_the_fermi_level_per_eV_per_atom_of_its_element": {"Ti 3d": 1.85, "Mo 4d": 0.77, "Al 3p": 0.16}}, "ground_state": {"method": "r²SCAN", "program": "our DFT code", "energy_above_hull_meV_per_atom": 92, "magnetic_order": "none"}, "notes_on_the_results": {"notes": ["Within 1.5 eV of the Fermi level the density of states, per eV and atom and averaged over about 0.1 eV, is highest (1.41) at +0.10 eV. It stays above half of that from −0.13 to +1.03 eV. Within 1.5 eV of the Fermi level it is lowest (0.030) at −0.60 eV."]}, "run_times": {"this_property": ["Our DFT code, r²SCAN single point with density of states (4 atoms, 10×10×10 k-mesh, 18×18×18 k-mesh for the density of states): 17 s on 4 vCPUs (Intel Xeon)."]}}